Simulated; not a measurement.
{"fragment": "I2", "formula": "I2", "face": "tetragonal WSi₂(112)", "about": "Part of a network of reactions for the thermal atomic layer deposition of WSi2 on itself. The slab was cut from the crystal at rev-vdW-DF2's lattice (a = 3.226, c = 7.858 Å), and is 8.4 Å thick, with its lowest 57% of atoms held and Si outermost. In rev-vdW-DF2 it had the lowest surface energy of 19 endings of 9 low-index faces that aren't polar, each in its smallest cell, at chemical potentials midway between those of the film's equilibria with its two neighbouring solids. In rev-vdW-DF2's tests of this slab with Cl, CO and an adatom, a finer k-mesh than the energies' moved an energy of adsorption by up to 0.005 eV (0.3%), a wider cell (where the site was the same) by 0.04 eV (2.4%), and more held layers by 0.09 eV (5.5%), where the percentages are of those energies' mean size. Its outer atoms shift off their symmetric places, in patterns that lie within 0.02 eV a cell of one another. The film is taken to be this form of the crystal, though it may grow in another, or be amorphous.", "method": "Plane-wave PAW DFT. rev-vdW-DF2 made the structures and vibrations, from starts that learned potentials proposed, and r²SCAN+rVV10, optB88-vdW and RPBE are single points on those structures. optB88-vdW is close kin to rev-vdW-DF2, so their agreement shows little, and RPBE has no dispersion, so it binds large fragments too weakly. A star marks what is adsorbed. Each fragment is alone in its cell on a clean face, where a film that grows is crowded and rough. Energies are electronic, with no zero-point energy unless they say so. The slab is W24Si60, with its lowest 48 atoms held, in a cell of 1.24 nm² by 27.5 Å, with a dipole correction. Its k-mesh is 2×2 shifted for structures and 3×3 for energies, which are extrapolated from a Gaussian smearing of 0.2 eV. Each energy had a search for lower electronic states. rev-vdW-DF2's also tested for a magnet, and the other methods have spin only where it found one. Free molecules and solids were relaxed in rev-vdW-DF2 too, in cells and meshes of their own, and each method has one cutoff for them and the slab. Atoms count as bonded within 1.22 times the sum of their covalent radii plus 0.1 Å, and hollows of different stacking aren't told apart. Wavenumbers are with the slab held still, so by the reduced mass the stretch of a bond to one of its atoms is too low, by up to about half where that atom is much the lighter.", "search": "The learned potential PET-MAD relaxed 40 starts, which were made by docking it at random sites. It then tried 16 changes to the lowest. Another learned potential relaxed 48 more starts. DFT relaxed 5 of the proposed structures.", "known_errors": ["Against 9 binding energies of H, O and small molecules on Ru, Rh and Ir, derived from measurements, the mean absolute error was 0.33 eV (29% of the mean size) in rev-vdW-DF2, 0.49 (43%) in r²SCAN+rVV10, 0.33 (29%) in optB88-vdW and 0.29 (25%) in RPBE. In rev-vdW-DF2, all of them were too strong. RPBE's error is mostly that of NH₃ and two alkanes, which it binds too weakly or not at all. In rev-vdW-DF2, 7 differences between them of over 0.2 eV (0.61 on average) were 25% off, and 100% had the right sign. So rev-vdW-DF2 missed our pass mark (0.2 eV and 25%, with differences under 50% off and 85% right in sign). Trends between faces are barely tested. No measured case had a halogen, a precursor or a large ligand, or was on Mo or a compound.", "A random 75 early fragments were searched again, about three times as hard and from another seed. In rev-vdW-DF2 that found a state over 0.1 eV lower (3% of a mean formation energy) in 6 of them, by at most 0.8 eV. The larger ones among them had had about 50 to 65 starts on PET-MAD, where later ones have 112."], "first_starts_that_became_something_else_on_PET-MAD": {"2 I*": 33}, "adsorption_energy_eV": {"reaction": "I2(g) → I2*", "rev-vdW-DF2": -1.25, "r²SCAN+rVV10": -1.39, "optB88-vdW": -1.27, "RPBE": -0.77, "range": "0.62 eV, 53% of their mean size (0.14 eV without RPBE)", "signs": "agree"}, "formation_energy_eV": {"reaction": "2 HI(g) → I2* + H2(g)", "rev-vdW-DF2": -1.23, "r²SCAN+rVV10": -1.29, "optB88-vdW": -1.32, "RPBE": -0.7, "range": "0.62 eV, 55% of their mean size (0.09 eV without RPBE)", "signs": "agree"}, "desorption": {"about": "Whole, by detailed balance with an ideal gas, assuming that every collision sticks with no barrier, on 15 sites a nm². It may react sooner. The adsorbate's atoms vibrate harmonically on a rigid slab, with imaginary modes and those under 50 cm⁻¹ raised to that, which understates the entropy of what is loosely bound.", "°C": [200, 300, 400], "rev-vdW-DF2_zero_point_change_on_adsorbing_eV": 0.01, "free_energy_of_adsorption_at_10_Pa_eV": {"rev-vdW-DF2": [-0.09, 0.14, 0.37], "r²SCAN+rVV10": [-0.23, 0.0, 0.23], "optB88-vdW": [-0.11, 0.12, 0.34], "RPBE": [0.39, 0.62, 0.85]}, "log10_rate_constant_per_s": {"rev-vdW-DF2": [2.7, 4.9, 6.4], "r²SCAN+rVV10": [1.3, 3.7, 5.4], "optB88-vdW": [2.5, 4.7, 6.2], "RPBE": [7.8, 9.1, 10.0], "range": [6.5, 5.4, 4.6], "range_without_RPBE": [1.4, 1.2, 1.0]}}, "in_rev-vdW-DF2": {"bonded": "I to 1 Si", "bonds_to_the_slab_Å": {"I2–Si(s)": [2.57]}, "own_bonds_Å": {"I1–I2": 2.98}, "bader_charge_e": -0.39, "bader_charges_e": {"I1": -0.28, "I2": -0.11}, "work_function_eV": {"clean": 4.63, "with_it": 5.6}, "largest_move_of_a_slab_atom_Å": 0.18, "wavenumbers_cm-1": "7 8 33 48 94 133", "structure_Å": "I1 0.00 0.00 5.03; I2 0.62 0.55 2.17; Si(s) 0.01 -0.56 -0.07"}, "doubts": ["Some of these results are doubtful; see the notes after them."], "notes_on_the_results": {"doubts": ["In DFT 1 of its 5 starts didn't stay whole, and the lowest of those became 2 I*, so this minimum may be a high and short-lived one, whose energy is no guide to how strongly the face binds it."]}, "run_times": ["a search for a fragment's poses with the learned potential PET-MAD (86 atoms): 203 s on 16 vCPUs (AMD EPYC).", "relaxations with a learned potential, and not DFT (86 atoms): 5 s on one shared H100.", "rev-vdW-DF2 relaxation of a slab, 6 runs (84 to 86 atoms): 26 to 319 s each on 16 vCPUs (AMD EPYC, Intel Xeon).", "rev-vdW-DF2 single point on a slab, with a search for lower electronic states, 3 runs (84 to 86 atoms): 15 to 298 s each on 16 vCPUs (AMD EPYC).", "r²SCAN+rVV10 single point on a slab, with a search for lower electronic states, 2 runs (84 to 86 atoms): 90 to 103 s each on 16 vCPUs (AMD EPYC).", "optB88-vdW single point on a slab, with a search for lower electronic states, 2 runs (84 to 86 atoms): 30 to 47 s each on 16 vCPUs (AMD EPYC).", "RPBE single point on a slab, with a search for lower electronic states, 2 runs (84 to 86 atoms): 33 to 39 s each on 16 vCPUs (AMD EPYC, Intel Xeon).", "rev-vdW-DF2 force constants of an adsorbate by finite differences in the DFT code (86 atoms): 476 s on 16 vCPUs (Intel Xeon)."]}